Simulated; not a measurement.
{"formula": "Ba2IrIn6", "space_group": "P-3m1", "property": "optical response and colour of a metal", "method": {"name": "r²SCAN", "program": "dft", "known_error": "In our tests on 21 metals, its reflectance near 633 nm missed the measured one by 4 percentage points in the median, but by 19 to 28 in copper, TiN and AuAl₂, and in an earlier test by 38 in VN."}, "notes": ["The spectrum is that of independent particles, without local fields or spin–orbit coupling. The free electrons' damping isn't calculated, but taken as 0.1 eV. The transitions between bands are smeared by 0.1 eV, and their lifetimes, which would smooth peaks and dips, are left out.", "A reflectance is a flat surface's at normal incidence, and the colour is that of its mirror reflection in daylight. They and ε are means over polarisations. The film is free-standing and has that mean ε, and the sunlight is AM1.5G. The sphere is far smaller than the wavelength, and a value for a range is a mean over photon energy. The dip is the lowest clear local minimum from 390 to 750 nm, and its place is only rough.", "The lowest plasmon is taken as the first energy at which ε₁ rises through zero with an ε₂ under 2, or under 5 if that zero is sharp. The strongest peak of energy loss can lie far higher. Over 8 eV ε₁ often grazes zero, so the plasmon can be many eV wide, and another zero could have counted. Its energy hasn't been tested against measurement."], "values": {"unscreened_plasma_energy_of_free_electrons_eV": 3.24, "least_unscreened_plasma_energy_over_polarisations_eV": 3.18, "polarisation_of_plasmon_and_onset": "none, as they are those of the mean ε", "lowest_plasmon_eV": 10.64, "interband_onset_eV": null, "reflectance_percent": {"450 nm": 53, "550 nm": 59, "633 nm": 61, "650 nm": 62}, "permittivity_at_633_nm": {"ε1": -7.3, "ε2": 18}, "dip_in_reflectance": {"wavelength_nm": 480, "reflectance_percent": 50}, "interband_ε2": {"0.5 eV": 89, "0.75 eV": 56, "1 eV": 47, "1.25 eV": 28, "1.5 eV": 24, "2 eV": 17, "3 eV": 11, "5 eV": 5.3}, "plasmonic_quality_−ε1/ε2_at_633_nm": 0.42, "colour_CIELAB": {"L*": 81, "a*": 1, "b*": 5, "C*": 5}, "sunlight_absorbed_by_an_opaque_piece_percent": 37, "daylight_through_a_10_nm_film_percent": 28, "width_of_hyperbolic_range_eV": 0.0, "absorption_of_a_small_sphere_in_water_um2_per_um3": {"400 to 700 nm": 19, "700 to 1350 nm": 5.0}, "mean_interband_ε2_from_800_to_2500_nm": 45}, "structure": {"cell": {"a": 6.939, "c": 6.087}, "sites": [["Ba", "2d", "1/3", "2/3", 0.2015], ["Ir", "1a", 0, 0, 0], ["In", "6i", 0.1645, 0.8355, 0.6964]], "relaxed_in": "r²SCAN", "starting_structure": "a calculated one from the Alexandria database"}, "ground_state": {"method": "r²SCAN", "program": "dft", "energy_above_hull_meV_per_atom": 89, "magnetic_order": "none"}, "notes_on_the_results": {"notes": ["The free electrons' plasma energy is 3.24 eV (3.2 across c and 3.4 along c). With the transitions between bands, the lowest plasmon lies at 10.64 eV, where the mean ε₁ rises through zero and ε₂, with the free electrons' part, is 0.56.", "The mean ε₂ of the transitions between bands is already over 1 at 0.3 eV, the lowest energy that is looked at, so no onset is given. A clear window, in which it stays under 1 just above the plasmon, is looked for only where the plasmon lies under 5 eV.", "At 633 nm, depending on the polarisation, it reflects 60% across c and 63% along c, a contrast of 2 points by the unrounded values.", "The absorption of a small sphere of it in water has no strong, clear peak between 0.5 and 5 eV, but rises to 99 μm² per μm³ by 5 eV. The sphere's plasmon needs ε₁ near −3.5 and a small ε₂.", "From 0.61 eV to 0.92 eV, ε₁ is negative for one polarisation and positive for another. But to count as hyperbolic it has to be larger in size than ε₂ in both, and no such range is 0.05 eV wide. Within that stretch it comes nearest at 0.80 eV, where ε is −19 + 55i across c and 7.4 + 58i along c."]}, "run_times": {"this_property": ["r²SCAN single point with independent-particle optics (9 atoms, 336 k-points, 144 bands, k·p interpolation between the k-points): 63 s on 4 vCPUs (AMD EPYC)."]}}